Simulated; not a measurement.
{"formula": "CdHfO3", "space_group": "Pnma", "property": "spin–orbit splittings at the band edges", "method": {"name": "r²SCAN with spin–orbit coupling", "program": "dft", "known_error": "In our tests on 11 semiconductors with no atom heavier than tellurium, r²SCAN's split-off energies were typically 5% under the measured ones (in Carrier and Wei, arXiv:cond-mat/0403409), while its gaps are usually too narrow, and its spin splittings have had only one test against measurement (Sakano et al., arXiv:1205.3005)."}, "notes": ["The bands, and so the gap, were made self-consistent with spin–orbit coupling, with no atom moved.", "The crystal has an inversion, which with time reversal keeps every level twofold, so no band's spins are split.", "The remaining notes are on the crystal's structure and ground state.", "The gap in r²SCAN is typically 20 to 30% too narrow, by our tests."], "values": {"r²SCAN_gap_without_the_coupling_eV": 3.1, "r²SCAN_gap_with_the_coupling_eV": 3.09, "valence_top_at": "Γ", "conduction_bottom_at": "Γ", "valence_spin_splitting_meV": 0, "valence_spin_splitting_coefficient_α_eV_Å": 0, "conduction_spin_splitting_meV": 0, "conduction_spin_splitting_coefficient_α_eV_Å": 0}, "structure": {"cell": {"a": 5.666, "b": 7.978, "c": 5.504}, "sites": [["Cd", "4c", 0.045, 0.25, 0.4901], ["Hf", "4a", 0, 0, 0], ["O", "4c", 0.4516, 0.25, 0.6097], ["O", "8d", 0.1934, 0.5585, 0.6897]], "relaxed_in": "r²SCAN", "starting_structure": "a calculated one from the Materials Project"}, "ground_state": {"method": "r²SCAN", "program": "dft", "energy_above_hull_meV_per_atom": 18, "magnetic_order": "none"}, "notes_on_the_results": {"notes": ["Without the coupling, neither edge is a threefold level that lies clear of the other bands, so no split-off energy is given."]}, "run_times": {"this_property": ["r²SCAN+SOC single point with band energies (20 atoms, 36 k-points, with a search for the band edges over many further k-points): 20 s on 16 vCPUs (Intel Xeon)."]}}